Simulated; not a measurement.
{"film": "RuAl", "face": "RuAl(100)", "precursor": "Ru(CO)5", "co_reactants": ["Al(CH3)3"], "about": "A calculated cycle of thermal atomic layer deposition (ALD), in growth on one face of the film itself, so it says nothing of nucleation on another material. Its values are calculated, and use a measurement only where they say so. The precursor and the process may never have been tried, and volatility wasn't calculated. * marks an adsorbed species, (g) a gas and (s) a solid. Formulas show which atoms are joined, and no multiple bonds.", "caveat": "In rev-vdW-DF2's tests of this slab with Cl, CO and an adatom, a finer k-mesh than the energies' moved an energy of adsorption by up to 0.02 eV (0.9%), a wider cell (where the site was the same) by 0.02 eV (0.9%), and more held layers by 0.02 eV (1.2%), where the percentages are of those energies' mean size.", "series": ["Thermal ALD on RuAl(100) with Al(CH3)3, in which the metal's precursor changes", "Thermal ALD on RuAl(100) from Ru(CO)5, in which the co-reactant changes", "Thermal ALD from Ru(CO)5 and Al(CH3)3, in which the film or its face changes"], "conditions": "Ru(CO)5 at 10 Pa for 2 s, then Al(CH3)3 at 100 Pa for 10 s, each followed by 5 s in vacuum. Single Al(CH3)3 units are in equilibrium with larger molecules, which are taken to land as such units with no barrier.", "method": {"slab": "The slab was cut from the crystal at rev-vdW-DF2's lattice (a = 2.993 Å), and is 8.8 Å thick, with its lowest 57% of atoms held and Al outermost. In rev-vdW-DF2 it had the lowest surface energy of 8 endings of 5 low-index faces that aren't polar, each in its smallest cell, at chemical potentials midway between those of the film's equilibria with its two neighbouring solids.", "dft": "Plane-wave PAW DFT in our DFT code. Each adsorbed fragment and each step was calculated alone on a slab about 11 to 14 Å wide. Learned potentials proposed poses and paths, and rev-vdW-DF2 gave the structures and the adsorbates' harmonic vibrations. r²SCAN+rVV10, optB88-vdW and RPBE are single points on those. optB88-vdW is close kin to rev-vdW-DF2, so their agreement shows little. RPBE has no dispersion, and can leave a molecule unbound on those structures, which acts as a false barrier to its landing, so its kinetics means little for bulky precursors.", "network": "The steps were listed by rule: the loss of each ligand, the scissions of small fragments, chosen transfers of H and of ligands, and the ways to volatile products. A step outside that list may be faster. A metal complex or silane that any of our cycles doses is taken only in the pose in which it lands, even where a step makes it on the face. Some have a form that is lower by 0.2 to about 2 eV, so such a step can be far too slow. No step here joins C* to C2*, which can matter. The co-reactant by itself runs on all this cycle's steps, which depend on the precursor's ligands, so its own deposit, and whether growth counts as self-limited, can differ greatly between cycles on one face.", "rates": "Harmonic transition-state theory, on the adsorbates' own modes less a saddle's lowest, with those under 50 cm⁻¹ raised to that, and ideal gases with their full entropy. There's no tunnelling, and equivalent paths count once. Diffusion and a molecule's landing in its adsorbed state are assumed to have no barrier. An atom joins or leaves a solid, with no barrier, as a bare adatom. On a flat face a lone one usually lies well above the solid, so the last ligand may leave more easily at a real step or island. A metal atom can also do so with one of the face's O, as at a kink, and in a further run with one halogen. Either can give etching, which may or may not be real. Where DFT's layers of a compound film's own elements, or of Al or Zn, gather into islands, atoms also pass straight between those and the solids, which can speed etching as well as growth, though a step's values are a lone adatom's. Other atoms first have to leave theirs.", "simulation": "Our own mean-field rate equations, with 15 sites a nm² and nothing fitted to measurements, ran from the clean face for up to 100 cycles. Residues can go on building up for thousands, so even a growth that isn't marked as still changing may later fall, or stop. By-products never return, one with a metal, Si or B but no C or H leaves no faster than its vapour pressure in that functional allows (where it isn't also a reactant, and the calculated solids and 100 Pa of O2 can make it up; RPBE's is often many powers of ten above the others', and can give false etching), and the face keeps its structure. In a cycle, residues stay on top and block the face, and a solid that their chemical potentials favour is only noted. The precursor was also run by itself, on the steps that all its cycles on this face share, and once more with its metal's carbides, nitrides, oxides and phosphides free to grow and one atomic layer of the film within reach. Any carbon of its own can also become graphite, with no barrier, in a third such run, and in no other. In those three its own O, and its N except on a nitride, are crowded as its other fragments are. No other solid has a surface of its own, so the model can miss the growth of an oxide that ends a real window. The cycles ended sooner only where they repeated exactly, or were very slow to integrate. Any others are marked as still changing if their deposit varied by over 5% plus 0.005 atoms a nm² in the last 30, unless they swing. A swing's mean can depend on the time steps. The metal and each calculated compound of the film's two elements can grow, with no barrier to nucleation or to mixing, though a bare metal atom reaches a compound only through its pure solid, and one atomic layer of the earlier film can react in each cycle, or in the whole of a reactant's run by itself. Many windows rest on that depth. Bare foreign adatoms that are under 1e-20 a site name no solid, unless the face also holds islands of them, or bare carbon chains.", "crowding": "A fragment's binding weakens as in DFT's layers of it, or of one with the same two or more atoms other than H, and steeply beyond the densest, which a small cell can make too sharp for a large ligand. Any other, and NH3, is raised by the layer's spreading pressure times its van der Waals footprint, and if it's volatile by at most its binding. Any attraction in DFT's layers is left out, unless single atoms gather into islands. A gas with a calculated vapour pressure counts as volatile above 1e-4 Pa, a sharp switch that can itself start or stop the growth. Only this cycle's own layers lend their curves, so another cycle on this face may crowd the same fragment differently. A molecule that may lie on top of the layer takes almost no room, so one that evaporates slowly can pile up past a layer. A metal complex's saddle is raised as its reactants are, and any other by the mean of its two sides. There are no hydrogen bonds between unlike species, so NH3 and H2O are hindered too much. In 5678 of our rev-vdW-DF2 calculations of a fragment or a saddle in a layer of another, made after this rule was chosen, the mean rise was 0.52 eV, and 0.80 eV by this rule, whose mean error was 0.50 eV (77% of the rises' mean size). 40% of those layers were of O, CO, Cl or F, and 75% on pure metals. A full layer can jam, since a step's products need their whole size in it, which can give a false lack of growth. Growth can be very sensitive to those sizes: making one residue 7% smaller cut one cycle's a hundredfold, and giving fragments that differ only in H their own sizes, in place of one, moved some onsets by over 200 K, in several functionals alike. The model also assumes that H crowds only H, that bare metal atoms crowd only each other, that a co-reactant's own O, N, halogen, Si, B, Al or Zn species crowd only each other (but for O beside a halide or oxide precursor), and that all the rest crowd each other. In DFT's layers those groups do crowd each other. The assumption stands in for a real layer's defects and for reactions on top of it, so the groups' amounts can add up to more than a real face holds. One further run has a single group."}, "checks_against_measurements": ["This model missed our pass mark against published processes (70% of each outcome right, and temperatures within 50 K, better than guessing their median and 75% in order). So did an earlier version, whose cases guided its changes. It ran at its own doses, on flat faces, and is fitted to no case, but wasn't built blind to any. Growth counted, self-limited or not, at any temperature that the paper tried, unless one foreign solid stayed favoured. The figures are rev-vdW-DF2's. Its new cases are too few for a pass. Of 6 processes that grew the metal, it grew it in 3, but all of those are just old cases with one more dose. In 6 that grew an oxide or a nitride, it grew no metal, but nothing else either. For 7 precursors, its temperatures of decomposition were a mean 219 K from the published ones (42% of the absolute temperature; +162 K with its sign), or 120 K (23%; +40 K) if their carbon can become graphite, against 85 K for guessing their median. Many of the published ones are only upper bounds, and one is disputed. On the old cases, which are no test of the changes, it grew the metal in 19 of the 24 that did (RPBE in 4, and rev-vdW-DF2 in 2 if every adsorbate crowds every other), and wrongly in 3 of the 11 that didn't. It was off by 78 K (16%; +58 K) in 18 lowest reported temperatures of growth, against 47 K for guessing, and by 267 K (50%; +255 K) in 8 of decomposition, or 126 K (24%; +37 K) with graphite, against 86 K. Temperatures outside 50 to 650 °C count as those ends, and without graphite 9 of the 15 precursors didn't decompose below 650 °C. Most of the processes that grew the metal burn the ligands of Ru, Rh or Ir, and none confirms the model's growth from a chloride, or of a silicide or an aluminide.", "Against the tabulated enthalpies of 26 whole reactions of 12 precursors (halides, carbonyls and RuO₄), for each molecule of precursor, the mean absolute error was 1.57 eV (47% of the mean size) in rev-vdW-DF2, 1.59 (47%) in r²SCAN+rVV10, 1.94 (57%) in optB88-vdW and 1.76 (52%) in RPBE. Every one was too far uphill in every method, so the methods' spread doesn't show this error. VASP repeated three of them in all but RPBE, and was a further 0.05 to 0.36 eV uphill (2% to 13% of the error). In rev-vdW-DF2, 93 differences between them of over 0.3 eV (5.1 on average) were 15% off, and 95% had the right sign. So rev-vdW-DF2 missed our pass mark (0.5 eV and 15%). For 3 that burn two precursors' ligands, the mean absolute error was 5.53 eV (8.9% of the mean size) in rev-vdW-DF2, 4.46 (7.1%) in r²SCAN+rVV10, 5.67 (9.1%) in optB88-vdW and 4.88 (7.8%) in RPBE. So rev-vdW-DF2 missed our pass mark (the same).", "Against 15 barriers of small molecules on Ru, Rh, Ir and NiAl, derived from measurements (three are those of functionals that match molecular beams, one of them RPBE), the mean absolute error was 0.41 eV (46% of the mean size) in rev-vdW-DF2, 0.50 (55%) in r²SCAN+rVV10, 0.35 (39%) in optB88-vdW and 0.16 (18%) in RPBE. On average rev-vdW-DF2 put the 7 from the gas 0.56 eV (77%) too low, the 5 splittings on the surface 0.29 eV (31%) too low and the 3 recombinations 0.28 eV (22%) too high. In rev-vdW-DF2, 29 differences between them of over 0.2 eV (0.87 on average) were 58% off, and 86% had the right sign. So rev-vdW-DF2 missed our pass mark (0.2 eV and 25%, with differences under 50% off and 85% right in sign). RPBE met it. Trends between faces are barely tested. No measured case had a halogen, a precursor or a large ligand, or was on Mo or a silicide.", "Against 9 binding energies of H, O and small molecules on Ru, Rh and Ir, derived from measurements, the mean absolute error was 0.33 eV (29% of the mean size) in rev-vdW-DF2, 0.49 (43%) in r²SCAN+rVV10, 0.33 (29%) in optB88-vdW and 0.29 (25%) in RPBE. In rev-vdW-DF2, all of them were too strong. RPBE's error is mostly that of NH₃ and two alkanes, which it binds too weakly or not at all. In rev-vdW-DF2, 7 differences between them of over 0.2 eV (0.61 on average) were 25% off, and 100% had the right sign. So rev-vdW-DF2 missed our pass mark (0.2 eV and 25%, with differences under 50% off and 85% right in sign). Trends between faces are barely tested. No measured case had a halogen, a precursor or a large ligand, or was on Mo or a compound."], "this_network": {"fragments": 41, "steps": {"with a saddle": 60, "with no saddle on their lowest proposed path": 1}, "layers": 13}, "how_steps_are_given": "Each functional's list is the reaction energy and the barrier (electronic, in eV), and log10 of the rate constant per second at 200, 300 and 400 °C. All are for the bare face, and count from reactants that lie apart, so crowding changes them. A rate is the constant times each reactant's coverage, and a landing's is for one site at its dose's pressure. The bonds and the prefactor are rev-vdW-DF2's, and the prefactor goes with the electronic barrier at 300 °C. The lists of fastest steps rank only scissions, chosen transfers and desorption, and not additions or most other reverse steps, which may be faster.", "cycle": {"simulation": "rev-vdW-DF2's at 400 °C", "outcome": "unlimited growth, off the film's composition, with solid C favoured; the co-reactant by itself, from the clean face, goes on depositing its own metal", "its last cycle's balance for each Ru atom, to two figures, without traces but with side reactions, which an endless supply of gas can make huge": "Ru(CO)5(g) + 21 Al(CH3)3(g) → 0.1 Ru4Al13(s) + 0.58 RuAl6(s) + 16 Al(s) + 0.41 C2H2(g) + 5 CO(g) + 0.6 H2(g) + 63 CH3(g) + 0.42 CH4(g)", "route": "One closed route along that cycle's net flows, for one unit of RuAl6. Others run beside it, so its net reaction needn't be the balance. By rev-vdW-DF2's free energies, about 1e-2 Pa of each by-product would stop it, and the model lets none build up.", "net": {"reaction": "Ru(CO)5(g) + 6 Al(CH3)3(g) → RuAl6(s) + 5 CO(g) + 18 CH3(g)", "electronic energy, and free energy at 200, 300 and 400 °C with each gas at 1 bar, in eV": {"rev-vdW-DF2": [33.42, 21.58, 19.48, 17.41], "r²SCAN+rVV10": [30.4, 18.56, 16.46, 14.39], "optB88-vdW": [33.47, 21.63, 19.53, 17.45], "RPBE": [31.02, 19.18, 17.08, 15.0]}, "agreement": "The functionals agree on the sign at 300 °C, where they differ by up to 3.07 eV, or 17% of its mean size.", "by_other_methods": {"about": "Enthalpy at 298 K, partly from measurement. The gases and the solid's free atoms are in each method, in Gaussians, with rev-vdW-DF2's vibrations. The atoms condense by their elements' measured enthalpies of sublimation (CRC Handbook, 2000), and a compound forms from its elements in rev-vdW-DF2. It has no spin–orbit coupling, whose lowering of a heavy atom would put deposition further downhill. No rate or simulation uses it. Against the tabulated enthalpies of 12 reductions of gaseous halides and oxides by H₂, the mean absolute error was 0.46 eV (20% of the mean size) in ωB97M-V, 0.55 (23%) in ωB97M(2) and 0.35 (15%) in CCSD(T). So ωB97M-V missed our pass mark (0.5 eV and 15%). On the 26 reactions by which the slabs' methods were checked, the mean absolute error was 0.72 eV (21% of the mean size) in ωB97M-V, 0.85 (25%) in ωB97M(2) and 0.32 (9.4%) in CCSD(T). On the 3 that burn ligands, the mean absolute error was 1.68 eV (2.7% of the mean size) in ωB97M-V, 1.68 (2.7%) in ωB97M(2) and 0.32 (2.1%) in CCSD(T) (on the 1 that gave a value). No scored case had Rh or Ir.", "enthalpy_at_25_°C_eV": {"CCSD(T)": 30.05, "ωB97M-V": 31.1, "ωB97M(2)": 31.83}}}, "doses": [{"dose": "Ru(CO)5", "sum": "Ru(CO)5(g) → Ru(CO)2* + 3 CO(g)", "steps": [{"step": "Ru(CO)5(g) → Ru(CO)5*", "rev-vdW-DF2": [-2.18, 0.0, 3.7, 3.7, 3.6], "r²SCAN+rVV10": [-2.3, 0.0, 3.7, 3.7, 3.6], "optB88-vdW": [-2.15, 0.0, 3.7, 3.7, 3.6], "RPBE": [-0.41, 0.0, 1.1, 0.4, 0.0]}, {"step": "Ru(CO)5* → Ru(CO)4* + CO*", "rev-vdW-DF2": [-0.32, 0.28, 11.8, 12.4, 12.8], "r²SCAN+rVV10": [-0.12, 0.5, 9.4, 10.4, 11.1], "optB88-vdW": [-0.45, 0.13, 13.0, 13.1, 13.1], "RPBE": [-1.0, 0.0, 13.0, 13.1, 13.1], "bonds_at_the_saddle": "Ru–C 2.49 Å", "log10_prefactor": 14.8}, {"step": "Ru(CO)4* → Ru(CO)3* + CO*", "rev-vdW-DF2": [-0.68, 0.03, 12.2, 12.2, 12.3], "r²SCAN+rVV10": [-0.74, 0.0, 12.5, 12.5, 12.5], "optB88-vdW": [-0.66, 0.03, 12.2, 12.2, 12.3], "RPBE": [-0.82, 0.03, 12.2, 12.2, 12.3], "bonds_at_the_saddle": "Ru–C 2.36 Å", "log10_prefactor": 12.5}, {"step": "Ru(CO)3* → Ru(CO)2* + CO*", "rev-vdW-DF2": [0.96, 1.55, -3.7, -0.9, 1.1], "r²SCAN+rVV10": [1.18, 1.76, -6.0, -2.8, -0.6], "optB88-vdW": [0.87, 1.52, -3.4, -0.7, 1.2], "RPBE": [0.83, 1.77, -6.1, -2.9, -0.6], "bonds_at_the_saddle": "Ru–C 3.48 Å", "log10_prefactor": 12.7}, {"step": "CO* → CO(g)", "times": "3", "rev-vdW-DF2": [0.86, 0.86, 6.8, 8.2, 9.2], "r²SCAN+rVV10": [0.86, 0.86, 6.7, 8.2, 9.1], "optB88-vdW": [0.88, 0.88, 6.6, 8.0, 9.0], "RPBE": [0.59, 0.59, 9.6, 10.5, 11.1], "log10_prefactor": 15.7}]}, {"dose": "Al(CH3)3", "sum": "6 Al(CH3)3(g) + Ru(CO)2* → RuAl6(s) + 2 CO(g) + 18 CH3(g)", "steps": [{"step": "Al(CH3)3(g) → Al(CH3)3*", "times": "6", "rev-vdW-DF2": [-1.49, 0.0, 5.0, 4.9, 4.9], "r²SCAN+rVV10": [-1.71, 0.0, 5.0, 4.9, 4.9], "optB88-vdW": [-1.47, 0.0, 5.0, 4.9, 4.9], "RPBE": [-0.55, 0.0, 4.2, 3.4, 2.9]}, {"step": "Al(CH3)3* → Al(CH3)2* + CH3*", "times": "6", "rev-vdW-DF2": [0.43, 0.95, 3.7, 5.4, 6.6], "r²SCAN+rVV10": [0.63, 1.13, 1.8, 3.8, 5.3], "optB88-vdW": [0.37, 0.91, 4.1, 5.8, 6.9], "RPBE": [0.24, 0.85, 4.7, 6.3, 7.3], "bonds_at_the_saddle": "Al–C 3.68 Å", "log10_prefactor": 13.7}, {"step": "Ru(CO)2* → Ru(CO)* + CO*", "rev-vdW-DF2": [1.45, 2.0, -8.7, -5.1, -2.5], "r²SCAN+rVV10": [1.65, 2.22, -11.1, -7.0, -4.2], "optB88-vdW": [1.36, 1.98, -8.6, -5.0, -2.4], "RPBE": [1.35, 2.21, -11.0, -7.0, -4.1], "bonds_at_the_saddle": "Ru–C 3.40 Å", "log10_prefactor": 12.5}, {"step": "Al(CH3)2* → Al(CH3)* + CH3*", "times": "6", "rev-vdW-DF2": [0.34, 0.6, 6.4, 7.4, 8.2], "r²SCAN+rVV10": [0.66, 0.93, 2.8, 4.5, 5.7], "optB88-vdW": [0.33, 0.55, 6.9, 7.9, 8.6], "RPBE": [0.27, 0.68, 5.5, 6.7, 7.6], "bonds_at_the_saddle": "Al–C 3.56 Å", "log10_prefactor": 12.7}, {"step": "Ru(CO)* → Ru* + CO*", "rev-vdW-DF2": [1.42, 1.91, -8.1, -4.6, -2.2], "r²SCAN+rVV10": [1.49, 1.99, -9.0, -5.4, -2.8], "optB88-vdW": [1.35, 1.91, -8.1, -4.6, -2.2], "RPBE": [1.37, 2.17, -10.9, -7.0, -4.2], "bonds_at_the_saddle": "Ru–C 3.42 Å", "log10_prefactor": 12.2}, {"step": "Al(CH3)* → Al* + CH3*", "times": "6", "rev-vdW-DF2": [-0.21, 0.18, 10.7, 11.0, 11.3], "r²SCAN+rVV10": [-0.04, 0.4, 8.4, 9.1, 9.6], "optB88-vdW": [-0.28, 0.11, 11.5, 11.7, 11.8], "RPBE": [-0.32, 0.21, 10.4, 10.8, 11.1], "bonds_at_the_saddle": "Al–C 2.97 Å", "log10_prefactor": 12.7}, {"step": "CO* → CO(g)", "times": "2", "values": "as above"}, {"step": "CH3* → CH3(g)", "times": "18", "rev-vdW-DF2": [2.35, 2.35, -8.4, -4.3, -1.4], "r²SCAN+rVV10": [2.12, 2.12, -5.9, -2.2, 0.3], "optB88-vdW": [2.38, 2.38, -8.7, -4.5, -1.6], "RPBE": [2.03, 2.03, -5.0, -1.5, 1.0], "log10_prefactor": 16.4}, {"step": "Ru* → Ru(s)", "reaction_energy_eV": {"rev-vdW-DF2": -1.54, "r²SCAN+rVV10": -1.83, "optB88-vdW": -1.37, "RPBE": -1.11}}, {"step": "4/13 Ru(s) + Al* → 1/13 Ru4Al13(s)", "times": "13/4", "reaction_energy_eV": {"rev-vdW-DF2": -1.43, "r²SCAN+rVV10": -1.78, "optB88-vdW": -1.38, "RPBE": -1.39}}, {"step": "1/11 Ru4Al13(s) + Al* → 4/11 RuAl6(s)", "times": "11/4", "reaction_energy_eV": {"rev-vdW-DF2": -0.8, "r²SCAN+rVV10": -1.06, "optB88-vdW": -0.71, "RPBE": -0.76}}]}]}, "competing_reactions": {"fastest_steps_of_each_reactant_and_ligand": {"Ru(CO)5*": [{"step": "Ru(CO)5* → Ru(CO)4* + CO*", "values": "as above"}, {"step": "Ru(CO)5* → Ru(CO)5(g)", "rev-vdW-DF2": [2.18, 2.18, -3.3, 0.8, 3.6], "r²SCAN+rVV10": [2.3, 2.3, -4.6, -0.4, 2.6], "optB88-vdW": [2.15, 2.15, -3.0, 1.0, 3.7], "RPBE": [0.41, 0.41, 13.0, 13.1, 13.1], "log10_prefactor": 19.9}], "Al(CH3)3*": [{"step": "Al(CH3)3* → Al(CH3)3(g)", "rev-vdW-DF2": [1.49, 1.49, 3.7, 6.3, 8.1], "r²SCAN+rVV10": [1.71, 1.71, 1.4, 4.4, 6.5], "optB88-vdW": [1.47, 1.47, 3.9, 6.5, 8.2], "RPBE": [0.55, 0.55, 13.0, 13.1, 13.1], "log10_prefactor": 19.4}, {"step": "Al(CH3)3* → Al(CH3)2* + CH3*", "values": "as above"}], "CO*": [{"step": "CO* → CO(g)", "values": "as above"}, {"step": "CO* → C* + O*", "rev-vdW-DF2": [-0.47, 0.68, 4.5, 5.7, 6.5], "r²SCAN+rVV10": [-0.29, 0.87, 2.5, 4.0, 5.1], "optB88-vdW": [-0.59, 0.61, 5.3, 6.3, 7.0], "RPBE": [-0.27, 1.0, 1.1, 2.9, 4.1], "bonds_at_the_saddle": "C–O 2.13 Å", "log10_prefactor": 11.7}], "CH3*": [{"step": "CH3* → CH2* + H*", "rev-vdW-DF2": [0.78, 1.94, -7.1, -3.8, -1.4], "r²SCAN+rVV10": [1.02, 2.0, -7.7, -4.3, -1.8], "optB88-vdW": [0.7, 2.04, -8.2, -4.7, -2.2], "RPBE": [0.83, 2.09, -8.7, -5.1, -2.5], "bonds_at_the_saddle": "C–H 1.45 Å", "log10_prefactor": 13.3}, {"step": "CH3* → CH3(g)", "values": "as above"}]}, "the_precursor_alone": {"about": "One dose and purge of the precursor on the clean face at 400 °C, in rev-vdW-DF2's simulation.", "gases_given_off_less_taken_up_per_nm2": {"CO(g)": 11, "Ru(CO)5(g)": -3.7}, "left_on_each_nm2": {"Ru(CO)2*": 3.6, "Ru(CO)*": 0.071}, "one_of_its_routes": "Ru(CO)5(g) → Ru(CO)2* + 3 CO(g)", "steps": [{"step": "Ru(CO)5(g) → Ru(CO)5*", "values": "as above"}, {"step": "Ru(CO)5* → Ru(CO)4* + CO*", "values": "as above"}, {"step": "Ru(CO)4* → Ru(CO)3* + CO*", "values": "as above"}, {"step": "Ru(CO)3* → Ru(CO)2* + CO*", "values": "as above"}, {"step": "CO* → CO(g)", "times": "3", "values": "as above"}]}, "by_thermodynamics": {"about": "Each reactant's most favourable overall reaction by itself or with the film, whatever its rate, among the calculated solids and this network's gases, by rev-vdW-DF2's free energy at 300 °C.", "Ru(CO)5": {"reaction": "10/3 RuAl(s) + Ru(CO)5(g) → 5/3 Al2O3(s) + 13/3 Ru(s) + 5 C(s)", "electronic energy, and free energy at 200, 300 and 400 °C with each gas at 1 bar, in eV": {"rev-vdW-DF2": [-15.84, -13.68, -13.25, -12.81], "r²SCAN+rVV10": [-16.92, -14.76, -14.33, -13.89], "optB88-vdW": [-16.55, -14.39, -13.96, -13.52], "RPBE": [-11.03, -8.86, -8.43, -8.0]}, "agreement": "The functionals agree on the sign at 300 °C, where they differ by up to 5.90 eV, or 47% of its mean size."}, "Al(CH3)3": {"reaction": "2 RuAl(s) + Al(CH3)3(g) → Ru2Al3(s) + 3/4 C(s) + 9/4 CH4(g)", "electronic energy, and free energy at 200, 300 and 400 °C with each gas at 1 bar, in eV": {"rev-vdW-DF2": [-2.11, -2.4, -2.47, -2.52], "r²SCAN+rVV10": [-2.29, -2.58, -2.64, -2.7], "optB88-vdW": [-1.95, -2.24, -2.3, -2.36], "RPBE": [-1.98, -2.27, -2.34, -2.4]}, "agreement": "The functionals agree on the sign at 300 °C, where they differ by up to 0.34 eV, or 14% of its mean size."}}, "decomposition_in_the_gas": {"method": "Single points in Gaussian bases in our DFT code, on PBE0-D3(BJ) structures, for the single steps that a search with the learned potential OrbMol-v2 found likeliest. Saddles have transition-state theory's rates, and bonds that break without one a ceiling, from rejoining at every collision. The rates are for 10 Pa of the vapour in 100 Pa of N2, and are forward ones alone, so less is lost where the products rejoin. Surfaces, chains and routes of several steps aren't counted, and can be far faster. Against 5 measured rates of silanes' and aluminium alkyls' eliminations at high pressure, the rates were off by a mean factor of 18.1 in ωB97M-V, 19.8 in PBE0-D3(BJ) and 86.0 in r²SCAN-D4. As free-energy barriers, in ωB97M-V, 8 differences between them of over 0.2 eV (0.68 on average) were 29% off, and 100% had the right sign. So ωB97M-V missed our pass mark (tenfold, with differences under 50% off and 85% right in sign). No transition metal's rate was checked, nor the slowing at low pressure. These rates aren't in the simulation.", "Ru(CO)5": {"fastest_at_400_°C": "Ru(CO)5 → Ru(CO)4 + CO", "log10 of a ceiling on the calculated channels' forward rate per second at 200, 300 and 400 °C": {"ωB97M-V": [3.6, 5.0, 5.8], "PBE0-D3(BJ)": [2.6, 4.4, 5.4], "r²SCAN-D4": [2.2, 4.2, 5.2], "ωB97M(2)": [2.8, 4.5, 5.4], "CCSD(T)": [3.7, 5.1, 5.8]}}, "Al(CH3)3": {"fastest_at_400_°C": "Al(CH3)3 → Al(CH3)2 + CH3", "log10 of a ceiling on the calculated channels' forward rate per second at 200, 300 and 400 °C": {"ωB97M-V": [-21.6, -14.8, -9.9], "PBE0-D3(BJ)": [-18.9, -12.6, -8.1], "r²SCAN-D4": [-17.6, -11.4, -7.1], "ωB97M(2)": [-21.1, -14.3, -9.6], "CCSD(T)": [-20.3, -13.7, -9.0]}}}}, "simulated_growth": {"about": "Simulated every 25 °C. Growth is the metal's atoms a nm² in the last cycle, and counts from 0.15. It's unlimited, as in chemical vapour deposition, if it's over 30 or if a dose of the precursor by itself still deposits over a quarter as much after 200 to 1,900 s of it, on the shared steps, which lack any traps or routes that this cycle's add. That deposit may then still be changing, by tenfold or more. What one reactant deposits otherwise is named at about that share, and etching is a net loss of the metal. Such rates assume an endless supply of gas. Self-limited growth needn't be saturated, since the cycle may clear the residues that stop a reactant by itself. A window is where growth is self-limited, the metal's share of the deposit is within 9 at.% of the film's, the precursor doesn't go on depositing with its residues, and no foreign solid is named. One is named only if it's favoured at the end of every dose (in unlimited growth, of the precursor's), among the elements and the incomplete set of compounds, nearly all binary, that were calculated. The face also has to hold over one atom a nm² of each of its foreign elements, even if only in whole ligands, so a solid may be favoured within a window too. Of several, the one that gains most for each of its atoms is named, though another may be more stable. All four functionals put every checked deposition from a halide, a carbonyl or RuO4 too far uphill, by about half of its enthalpy's mean size, so a lack of growth, or etching, may be false even where they agree.", "doubt": "Any metal from the precursor by itself grows at this compound face's rates, though it would soon cover the face, so such growth may be false. The precursor's carbon has no sink in the model's main runs, so any that stays shuts the face, and limits the growth by assumption. A lack of deposition by the precursor alone, or a window's upper end, is therefore no sign that it's stable. In the other limit, if its carbon can also become graphite with no barrier, which may be too easy, the precursor alone first goes on depositing at 425 °C in rev-vdW-DF2. Only bare C atoms and chains become graphite, so any other fragments can jam the face, and delay that by over 100 K.", "rev-vdW-DF2": {"outcomes": {"50 to 250 °C": "no growth of RuAl, with solid C favoured", "275 to 300 °C": "no growth of RuAl, with solid Al2O3 favoured", "325 °C": "no growth of RuAl, with solid Al2O3 favoured; the co-reactant by itself, from the clean face, goes on depositing its own metal", "350 °C": "no growth of RuAl, with solid C favoured; the co-reactant by itself, from the clean face, goes on depositing its own metal", "375 °C": "the cycles deposit an excess of the co-reactant's metal, with solid C favoured; the co-reactant by itself, from the clean face, goes on depositing its own metal", "400 to 425 °C": "unlimited growth, off the film's composition, with solid C favoured; the co-reactant by itself, from the clean face, goes on depositing its own metal", "450 to 550 °C": "unlimited growth, off the film's composition, with solid Al2O3 favoured; the co-reactant by itself, from the clean face, goes on depositing its own metal", "575 to 650 °C": "unlimited growth, off the film's composition, with solid C favoured; the co-reactant by itself, from the clean face, goes on depositing its own metal"}, "°C": [100, 150, 200, 250, 300, 350, 400], "Ru in a cycle": [0, 0, 0, 0, 0, 0.0087, 0.17], "Al in a cycle": [0, 0, 0, 0.0057, 0.035, 0.36, 3.7], "Ru from the precursor alone, with no sink for its carbon": [0, 0, 0, 0, 0, 0, 0.056], "Ru from the precursor alone, if its residues can form solids, and its carbon graphite, with no barrier": [0, 0, 0, 0, 0, 0, 0.056], "atoms from Al(CH3)3 alone, in one dose after a long exposure of the clean face": [0, 0, 0.0091, 0, 0.023, 0.56, 5.3], "still_changing_in_the_last_cycle": "275 and 325 °C", "C left in broken ligands by its first dose": [0.017, 0.026, 0.016, 0.0086, 0, 0, 0], "at_350_°C_where_the_cycles_give_no_growth": {"left_on_each_nm2": {"Al*": 8.3, "Ru(CO)2*": 3.1, "Ru(CO)*": 0.86}, "most_limiting_step": "None was confirmed. Making Ru(CO)* → Ru* + CO* ten times faster both ways raises the growth a few cycles later from 0.0091 to 0.048, the most of 10 tried that pile up no residue, but that gain fades. Over the last 20 of 200 more cycles the mean growth is 0.015 with that haste, and 0.012 without. No other step was followed so long."}}, "r²SCAN+rVV10": {"outcomes": {"50 to 250 °C": "no growth of RuAl, with solid C favoured", "275 to 350 °C": "no growth of RuAl, with solid C favoured; the co-reactant by itself, from the clean face, goes on depositing its own metal", "375 to 450 °C": "the cycles deposit an excess of the co-reactant's metal, with solid C favoured; the co-reactant by itself, from the clean face, goes on depositing its own metal", "475 to 650 °C": "unlimited growth, off the film's composition, with solid C favoured; the co-reactant by itself, from the clean face, goes on depositing its own metal"}, "°C": [100, 150, 200, 250, 300, 350, 400], "Ru in a cycle": [0, 0, 0, 0, 0, 0, 0.0051], "Al in a cycle": [0, 0, 0, 0.0051, 0.089, 0.57, 10], "Ru from the precursor alone, with no sink for its carbon": [0, 0, 0, 0, 0, 0, 0], "Ru from the precursor alone, if its residues can form solids, and its carbon graphite, with no barrier": [0, 0, 0, 0, 0, 0, 0], "atoms from Al(CH3)3 alone, in one dose after a long exposure of the clean face": [0, 0, 0.0057, 0.021, 0.78, 8.7, 68], "still_changing_in_the_last_cycle": "300 to 325 °C", "C left in broken ligands by its first dose": [0, 0, 0, 0, 0, 0, 0], "at_350_°C_where_the_cycles_give_no_growth": {"left_on_each_nm2": {"Al*": 6.2, "Ru(CO)2*": 3.7}, "most_limiting_step": "Ru(CO)* → Ru* + CO*, in the dose and purge of Al(CH3)3. Its barrier on the bare face is 1.99 eV. Made ten times faster both ways, it raises the growth a few cycles later from 5.3e-05 to 0.0005, the most of 11 tried that pile up no residue. Over the last 20 of 200 more cycles the mean growth is 0.00027 with that haste, and 0.00012 without. It makes a bare adatom, which real growth may not need."}}, "optB88-vdW": {"outcomes": {"50 to 200 °C": "no growth of RuAl, with solid C favoured", "225 to 325 °C": "no growth of RuAl, with solid Al2O3 favoured", "350 °C": "no growth of RuAl, with solid Al2O3 favoured; the co-reactant by itself, from the clean face, goes on depositing its own metal", "375 °C": "no growth of RuAl, with solid C favoured; the co-reactant by itself, from the clean face, goes on depositing its own metal", "400 to 425 °C": "unlimited growth, off the film's composition, with solid C favoured; the co-reactant by itself, from the clean face, goes on depositing its own metal", "450 to 550 °C": "unlimited growth, off the film's composition, with solid Al2O3 favoured; the co-reactant by itself, from the clean face, goes on depositing its own metal", "575 to 650 °C": "unlimited growth, off the film's composition, with solid C favoured; the co-reactant by itself, from the clean face, goes on depositing its own metal"}, "°C": [100, 150, 200, 250, 300, 350, 400], "Ru in a cycle": [0, 0, 0, 0, 0, 0.011, 0.21], "Al in a cycle": [0, 0, 0, 0.0062, 0.028, 0.28, 2.9], "Ru from the precursor alone, with no sink for its carbon": [0, 0, 0, 0, 0, 0, 0.068], "Ru from the precursor alone, if its residues can form solids, and its carbon graphite, with no barrier": [0, 0, 0, 0, 0, 0, 0.068], "atoms from Al(CH3)3 alone, in one dose after a long exposure of the clean face": [0, 0, 0.0087, 0, 0.008, 0.31, 3.1], "still_changing_in_the_last_cycle": "275 to 300 °C", "C left in broken ligands by its first dose": [0.14, 0.23, 0.12, 0.054, 0.026, 0.012, 0.0094], "at_375_°C_where_the_cycles_give_no_growth": {"left_on_each_nm2": {"Al*": 9.2, "Ru(CO)2*": 2.6, "Ru(CO)*": 1.5}, "most_limiting_step": "Ru(CO)2* → Ru(CO)* + CO*, in the dose and purge of Al(CH3)3. Its barrier on the bare face is 1.98 eV. Made ten times faster both ways, it raises the growth a few cycles later from 0.06 to 0.14, the most of 10 tried that pile up no residue. Over the last 20 of 200 more cycles the mean growth is 0.16 with that haste, and 0.06 without."}}, "RPBE": {"outcomes": {"50 to 375 °C": "no growth of RuAl, with solid C favoured", "400 to 475 °C": "no growth of RuAl, with solid C favoured; the co-reactant by itself, from the clean face, goes on depositing its own metal", "500 °C": "unlimited growth, off the film's composition, with solid C favoured; the co-reactant by itself, from the clean face, goes on depositing its own metal", "525 to 550 °C": "unlimited growth, with solid C favoured; the co-reactant by itself, from the clean face, goes on depositing its own metal", "575 to 600 °C": "unlimited growth, off the film's composition, with solid C favoured; the co-reactant by itself, from the clean face, goes on depositing its own metal", "625 to 650 °C": "unlimited growth, with solid C favoured; the co-reactant by itself, from the clean face, goes on depositing its own metal"}, "°C": [100, 150, 200, 250, 300, 350, 400], "Ru in a cycle": [0, 0, 0, 0, 0, 0, 0], "Al in a cycle": [0, 0, 0, 0, 0.035, 0.041, 0.12], "Ru from the precursor alone, with no sink for its carbon": [0, 0, 0, 0, 0, 0, 0], "Ru from the precursor alone, if its residues can form solids, and its carbon graphite, with no barrier": [0, 0, 0, 0, 0, 0, 0], "atoms from Al(CH3)3 alone, in one dose after a long exposure of the clean face": [0, 0, 0, 0.021, 0.059, 0.11, 0.18], "still_changing_in_the_last_cycle": "300 to 350 and 400 to 450 °C", "C left in broken ligands by its first dose": [0, 0, 0, 0, 0, 0, 0], "at_400_°C_where_the_cycles_give_no_growth": {"left_on_each_nm2": {"Al*": 4.1, "Ru(CO)2*": 3.3, "Ru(CO)*": 0.5}, "most_limiting_step": "Ru(CO)* → Ru* + CO*, in the dose and purge of Al(CH3)3. Its barrier on the bare face is 2.17 eV. Made ten times faster both ways, it raises the growth a few cycles later from 0.00079 to 0.0072, the most of 12 tried that pile up no residue. Over the last 20 of 200 more cycles the mean growth is 0.0055 with that haste, and 0.0017 without. It makes a bare adatom, which real growth may not need."}}, "rev-vdW-DF2, if every adsorbate crowds every other": {"50 to 225 °C": "no growth of RuAl, with solid C favoured", "250 to 325 °C": "no growth of RuAl, with solid Al2O3 favoured", "350 °C": "no growth of RuAl, with solid Al2O3 favoured; the co-reactant by itself, from the clean face, goes on depositing its own metal", "375 °C": "no growth of RuAl, with solid C favoured; the co-reactant by itself, from the clean face, goes on depositing its own metal", "400 to 450 °C": "unlimited growth, off the film's composition, with solid C favoured; the co-reactant by itself, from the clean face, goes on depositing its own metal", "475 to 550 °C": "unlimited growth, off the film's composition, with solid Al2O3 favoured; the co-reactant by itself, from the clean face, goes on depositing its own metal", "575 to 650 °C": "unlimited growth, off the film's composition, with solid C favoured; the co-reactant by itself, from the clean face, goes on depositing its own metal"}}, "one_simulated_cycle": {"about": "Cycle 82 of rev-vdW-DF2's simulation at 400 °C, on each nm². Only the largest amounts are given.", "doses": [{"dose": "Ru(CO)5", "gases_given_off_less_taken_up": {"CO(g)": 0.63, "Ru(CO)5(g)": -0.17}, "left_after_its_purge": {"Al*": 8.5, "Ru(CO)2*": 2.8, "Ru(CO)*": 1.3}, "change_in_solids": {"Al(s)": -0.22, "RuAl6(s)": 0.022}}, {"dose": "Al(CH3)3", "gases_given_off_less_taken_up": {"CH3(g)": 11, "Al(CH3)3(g)": -3.7, "CO(g)": 0.23, "H2(g)": 0.1, "CH4(g)": 0.072, "C2H2(g)": 0.07}, "left_after_its_purge": {"Al*": 8.5, "Ru(CO)2*": 2.6, "Ru(CO)*": 1.3}, "change_in_solids": {"Al(s)": 3.1, "RuAl6(s)": 0.078}}]}, "simulated_window_up_to_400_°C": {"rev-vdW-DF2": "none", "r²SCAN+rVV10": "none", "optB88-vdW": "none", "RPBE": "none", "agreement": "No functional has one.", "rev-vdW-DF2, if every adsorbate crowds every other": "none"}}